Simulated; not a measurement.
{"formula": "Hf2Ti3In2", "space_group": "C2/m", "property": "altermagnetism and spin splitting", "method": {"name": "r²SCAN", "program": "dft", "known_error": "Its classing of a given order agreed with a second analysis for all 137 antiferromagnets in our tests, so it is as sure as the calculated order and structure."}, "notes": ["In the calculated order, spins are opposed in all of the Ti2–Ti2 pairs at 2.82 Å and in none of the Ti1–Ti2 pairs at 2.89 Å. An element's sites are numbered as they come in the structure. The real crystal's pattern can be another.", "The values leave out spin–orbit coupling.", "The remaining notes are on the crystal's structure and ground state.", "r²SCAN can give a metal moments that are too large, or that the real one lacks, and can choose the wrong order."], "values": {"is_altermagnet": false, "largest_spin_moment_within_a_sphere_μB": 1.13}, "structure": {"cell": {"a": 11.133, "b": 3.512, "c": 7.335, "beta": 102.66}, "sites": [["Hf", "4i", 0.4189, 0, 0.2793], ["Ti", "2a", 0, 0, 0], ["Ti", "4i", 0.2916, 0, 0.8768], ["In", "4i", 0.1464, 0, 0.4117]], "relaxed_in": "r²SCAN", "starting_structure": "a calculated one from the Alexandria database"}, "ground_state": {"method": "r²SCAN", "program": "dft", "energy_above_hull_meV_per_atom": 62, "magnetic_order": "antiferromagnetic"}, "notes_on_the_results": {"notes": ["It isn't an altermagnet, since a translation takes one spin's atoms to the other's, which makes the two spins' bands the same at every k-point. None of the orders that were searched is one."]}}